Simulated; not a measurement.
{"formula": "CsCo2PdCl8", "space_group": "R-3", "property": "relaxed structure and formation energy", "method": {"name": "r²SCAN+U+rVV10 (U = 2.3 eV on Co)", "program": "dft", "known_error": "On oxides and halides with a U in our tests, it missed measured formation enthalpies by 0.03 eV per atom and volumes by 2% on average. Its competing phases and elements may have used any of our builds. Put on one zero, their energies agreed within 0.13 meV per atom in nine of ten, but about one magnetic run in fifty ended in another state."}, "notes": ["A learned potential took the relaxation's first steps, and DFT finished it. No distortion of lower symmetry was looked for, except any that an order of spins or orbitals brings, so the crystal may be unstable against one.", "The hull is built from a list of measured and predicted phases of these elements, in the same method. Most of those were relaxed by a learned potential and then loosely by DFT, which in a few left the potential's cell as it was.", "The energies of the metals with a U, and of O₂, F₂ and Cl₂, each have a shift that is fitted to measured formation enthalpies.", "A label such as Cl1 counts that element's sites, in the structure's order.", "Our list of phases has no other structure of this formula, so none was compared.", "r²SCAN+U+rVV10 can choose the wrong magnetic order, or give one to a crystal that really has none."], "caution": "Some of these results are doubtful; see the notes after them.", "values": {"formation_energy_eV_per_atom": -1.068, "energy_above_hull_meV_per_atom": 88, "band_gap_eV": 0.4, "gap_is_direct": false, "least_direct_gap_eV": 0.57, "density_g_per_cm3": 3.53, "volume_Å3_per_atom": 25.11, "magnetic_order": "ferrimagnetic", "kind_of_order_is_decided_in_this_method": false, "net_moment_μB_per_formula_unit": 5.0, "dimensions_of_bonding": 3, "is_polar": false, "nearest_neighbours_Å": {"Co–Cl": 2.2, "Pd–Cl": 2.42, "Cs–Cl": 3.59}, "neighbours": {"Cs": "12 Cl (6 at 3.59 and 6 at 3.73 Å) [CsCl₁₂ cuboctahedron]", "Co": "4 Cl (1 at 2.20 and 3 at 2.29 Å) [CoCl₄ tetrahedron, angles 106 to 113°]", "Pd": "6 Cl at 2.42 Å [PdCl₆ octahedron]", "Cl1": "1 Co at 2.20 Å and 3 Cs at 3.59 Å", "Cl2": "1 Co at 2.29 Å, 1 Pd at 2.42 Å (Co–Cl–Pd 121°) and 1 Cs at 3.73 Å"}, "lowest_mixture_of_other_formulas": [{"formula": "CoCl2", "space_group": "R-3m", "share_of_atoms": 0.5, "formation_energy_eV_per_atom": -1.06, "structure_is_from": "the Materials Project"}, {"formula": "Cs2PdCl6", "space_group": "Fm-3m", "share_of_atoms": 0.375, "formation_energy_eV_per_atom": -1.458, "structure_is_from": "the Materials Project"}, {"formula": "PdCl2", "space_group": "P2_1/c", "share_of_atoms": 0.125, "formation_energy_eV_per_atom": -0.637, "structure_is_from": "the Materials Project"}], "energy_above_that_mixture_meV_per_atom": 88}, "structure": {"cell": {"a": 6.195, "c": 27.202}, "sites": [["Cs", "3a", 0, 0, 0], ["Co", "6c", 0, 0, 0.2409], ["Pd", "3b", 0, 0, 0.5], ["Cl", "6c", 0, 0, 0.322], ["Cl", "18f", -0.0202, 0.3078, 0.4484]], "relaxed_in": "r²SCAN+U+rVV10 (U = 2.3 eV on Co)", "before_relaxation": {"source": "a calculated one from the Alexandria database", "space_group": "R-3", "cell": {"a": 6.332, "c": 29.698}, "sites": [["Cs", "3a", 0, 0, 0], ["Co", "6c", 0, 0, 0.2378], ["Pd", "3b", 0, 0, 0.5], ["Cl", "6c", 0, 0, 0.3114], ["Cl", "18f", 0.0103, 0.3218, 0.4506]]}}, "notes_on_the_results": {"notes": ["Through its 4 Cl, Co shares corners with 3 Pd. Through its 6 Cl, Pd shares corners with 6 Co. That count leaves out Cs.", "The formation energy is relative to bcc Cs, Co's fitted energy, fcc Pd (ferromagnetic in r²SCAN+rVV10, unlike the real metal; the moments lower that metal by about 10 meV per Pd atom) and Cl₂'s fitted energy.", "The magnetic order is undecided, since the states that were compared may fill their orbitals differently.", "A distortion to a lower symmetry strains the crystal by up to 3.0% and shifts atoms by up to 0.07 Å, which is averaged out in the structure that is given. Before that averaging, Pd has 6 Cl (2 at 2.34, 2 at 2.36 and 2 at 2.56 Å); Co has 4 Cl at 2.21 to 2.31 Å.", "Occupations of the d shells' natural orbitals, out of 1 for each spin, with U = 2.3 eV on Co: Co, majority 1.00 × 2, 0.99 × 3 and minority 0.99, 0.98, 0.15, 0.11, 0.10.", "The electrons with a U may settle in several states, and this is the lowest that a search found in this cell.", "The band gap is indirect, from the zone-boundary point k = (0, 0, 1.5) to the zone-boundary point k = (0, 0.5, 1). Both edges of the gap belong to the minority spin. The least direct gap within one spin lies at a point near k = (0.31, −0.28, 1.4). Here k is in the reciprocal axes of the conventional cell.", "The crystal has moments on Pd, which has no U, and in our tests on such compounds the gap in r²SCAN+U+rVV10 was typically a third of HSE06's."]}, "run_times": {"relaxation_and_ground_state": ["The learned potential PET-OMat, first guess at the structure, which DFT may not use (12 atoms): 11 s on 4 vCPUs (Intel Xeon).", "r²SCAN+U+rVV10 single point, 2 runs (12 atoms, 32 k-points, spin-polarised): 20 to 23 s each on 4 vCPUs (Intel Xeon).", "r²SCAN+U+rVV10 single point, 74 runs: from 8 s (12 atoms, 108 k-points, spin-polarised, light settings) to 2.1 min (24 atoms, 70 k-points, spin-polarised) on 16 vCPUs, summing to 41 min.", "r²SCAN+U+rVV10 search for the lowest filling of the orbitals, 3 runs (spin-polarised, light settings): from 1.7 min (24 atoms, 6 k-points) to 3.2 min (12 atoms, 16 k-points) on 4 vCPUs (Intel Xeon), summing to 7.1 min.", "r²SCAN+U+rVV10 relaxation, 12 runs (spin-polarised): from 16 s (12 atoms, 196 k-points, 2 steps) to 4.7 min (24 atoms, 72 k-points, 15 steps) on 16 vCPUs, summing to 22 min.", "r²SCAN+U+rVV10 single point, 2 runs (12 atoms): 37 s (81 k-points, light settings) and 2.2 min (32 k-points, spin-polarised) on 4 vCPUs (Intel Xeon).", "r²SCAN+U+rVV10 single point with band energies, 3 runs (12 atoms, 140 k-points, spin-polarised): from 34 s (bands at 15 k-points) to 69 s (bands at 267 k-points) on 16 vCPUs (Intel Xeon), summing to 2.6 min.", "Together these used 18 vCPU-hours."]}}